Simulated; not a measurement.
{"formula": "SiC", "space_group": "R3m", "property": "surface energy and band edges", "of": {"face": "(1 1 -2 0)", "termination": "SiC, with SiC at 1.54 Å beneath it as cut"}, "method": {"name": "r²SCAN on a slab, with HSE06 for the band edges that are marked so", "program": "dft", "known_error": "In our tests on ten faces, ionisation energies were on average 0.4 eV off in HSE06 and 0.8 in r²SCAN, and up to 1.1 and 1.7 too low (MgO), and seven faces' affinities 0.3 and 0.4 eV off on average, and up to 0.9 and 1.2; the surface energy is untested."}, "notes": ["The band edges are the crystal's own, and leave out the face's states in the gap.", "The cut breaks 14.9 Si–C (1.88 to 1.89 Å) bonds per nm², for the two new faces together.", "The slab is bare and stoichiometric. A learned potential (PET-OMat) chose its cut and starting positions, from which r²SCAN relaxed it, with its middle held. A reconstruction may have been missed.", "The remaining notes are on the crystal's structure and ground state.", "The gap in r²SCAN is typically 20 to 30% too narrow, by our tests."], "caution": "Some of these results are doubtful; see the notes after them.", "structure": {"cell": {"a": 3.078, "c": 83.093}, "sites": [["Si", "3a", 0, 0, 0], ["Si", "3a", 0, 0, 0.0606], ["Si", "3a", 0, 0, 0.1213], ["Si", "3a", 0, 0, 0.2424], ["Si", "3a", 0, 0, 0.3031], ["Si", "3a", 0, 0, 0.4243], ["Si", "3a", 0, 0, 0.5152], ["Si", "3a", 0, 0, 0.6061], ["Si", "3a", 0, 0, 0.697], ["Si", "3a", 0, 0, 0.8182], ["Si", "3a", 0, 0, 0.8788], ["C", "3a", 0, 0, 0.0227], ["C", "3a", 0, 0, 0.0833], ["C", "3a", 0, 0, 0.144], ["C", "3a", 0, 0, 0.2652], ["C", "3a", 0, 0, 0.3258], ["C", "3a", 0, 0, 0.4471], ["C", "3a", 0, 0, 0.538], ["C", "3a", 0, 0, 0.6289], ["C", "3a", 0, 0, 0.7198], ["C", "3a", 0, 0, 0.8409], ["C", "3a", 0, 0, 0.9016]], "relaxed_in": "r²SCAN", "starting_structure": "a calculated one from the Materials Project", "slab": {"atoms": 242, "thickness_A": 16.9, "surface_cell": {"a": 5.33, "b": 27.75, "gamma": 86.3}}}, "values": {"surface_energy_J_per_m2": 3.08, "ionisation_energy_eV": 6.11, "electron_affinity_eV": 3.76, "ionisation_energy_hse06_eV": 6.47, "electron_affinity_hse06_eV": 3.59, "gap_at_face_eV": 1.12, "filled_surface_states_above_valence_top_eV": 0.42, "empty_surface_states_below_conduction_bottom_eV": 0.82, "tensile_surface_stress_averaged_over_directions_N_per_m": -1.2, "outer_atoms_move_out_from_slab_middle_A": {"C": -0.02, "Si": -0.24}}, "measured": ["Measured on SiC (phase not stated): electron affinity 4 eV.", "Measured on SiC (4H, P63mc): electron affinity 3.7 eV.", "Measured on SiC (4H, P63mc): electron affinity 3.7 eV (approximate).", "Measured on SiC (cubic, F-43m): ionisation energy 7 eV (photoemission threshold).", "Measured on SiC (phase not stated): mean surface energy 2.8 J/m² (ceramic).", "Measured on SiC (hexagonal, P63mc): mean surface energy 3 J/m²."], "ground_state": {"method": "r²SCAN", "program": "dft", "energy_above_hull_meV_per_atom": 0, "magnetic_order": "none"}, "notes_on_the_results": {"notes": ["The face's states suggest that broken Si–C bonds are left dangling, and a face that rebonds can have a far lower energy and other band edges."]}, "run_times": {"this_property": ["The learned potential PET-OMat, first guess at the structure, which DFT may not use (22 atoms): 10 s on 4 vCPUs (AMD EPYC).", "The learned potential PET-OMat, screening and relaxations of candidate slabs, 5 runs: from 58 s (at most 128 atoms, 1 face) to 4.8 min (at most 128 atoms, 10 faces) on 16 vCPUs, summing to 12 min.", "r²SCAN relaxation in a fixed cell, 8 runs (cell with vacuum): from 57 s (88 atoms, 6 k-points, 7 steps) to 4.6 min (132 atoms, 24 k-points, 5 steps) on 16 vCPUs (Intel Xeon), summing to 23 min.", "r²SCAN single point, 18 runs: from 18 s (44 atoms, 49 k-points, cell with vacuum) to 5.8 min (132 atoms, 36 k-points, cell with vacuum) on 16 vCPUs (Intel Xeon), summing to 44 min.", "r²SCAN single point, 4 runs (22 atoms): from 17 s (49 k-points) to 1.7 min (264 k-points) on 4 vCPUs (Intel Xeon), summing to 3.0 min.", "r²SCAN single point with band energies (242 atoms, 12 k-points, bands at 14 k-points, cell with vacuum): 18 min on 16 vCPUs (Intel Xeon).", "r²SCAN single point with band energies, 2 runs (22 atoms, bands at 1 k-point): 14 s (49 k-points) and 15 s (64 k-points) on 4 vCPUs (Intel Xeon).", "HSE06 single point with band energies (22 atoms, 64 k-points, bands at 1 k-point): 33 s on 16 vCPUs (Intel Xeon).", "HSE06 single point, 3 runs (cell with vacuum): from 4.0 min to 6.4 min (both of those: 88 atoms, 7 k-points) on 16 vCPUs (Intel Xeon), summing to 17 min.", "Together these used 31 vCPU-hours.", "These runs were for 4 cuts of its faces together."]}}